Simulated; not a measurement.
{"formula": "AgMg2InS4", "space_group": "Cm", "property": "Pockels effect", "method": {"name": "r²SCAN perturbation theory for χ⁽²⁾, the Raman tensors, the Born charges and the vibrations at Γ, in a clamped cell at 0 K and at low optical frequency", "program": "The DFT code, with our own scripts for combining those by Veithen, Gonze and Ghosez's formula", "known_error": "In our tests on three crystals whose gaps in r²SCAN are under 1.5 eV, CdSe's r was 0.9 times the measured one, GaAs's 1.4 times, and CuCl's had the wrong sign."}, "notes": ["r is in Voigt's notation, with x along a, y along b and z normal to both. Symmetry gives the entries that aren't listed, and all change sign in the inverted crystal.", "Each largest value is over all polarisations of the light and directions of the field. The field's sense, which isn't given, is the one that makes r positive, and its parts' signs follow that.", "A field E changes the refractive index n by −n³rE/2.", "The electrons' and the ions' parts are given for the six largest entries only.", "The remaining notes are on the crystal's structure and ground state.", "r²SCAN puts Cu's and Ag's filled d levels too high, so such a compound's gap is typically 0.6 to 1.1 eV too narrow, and can close."], "values": {"largest_r_pm_per_V": 2.57, "largest_n3r_pm_per_V": 28.1, "largest_n3r_over_the_permittivity_along_the_field_pm_per_V": 3.08, "of_the_largest_r": {"light_polarised": "at θ = 35° from z and φ = 0° from x", "field": "at θ = 53° from z and φ = 0° from x", "electrons_part_pm_per_V": 0.53, "ions_part_pm_per_V": 2.04, "clamped_permittivity_along_the_field": 9.14, "vibrations_that_give_most": [{"frequency_cm-1": 49, "part_pm_per_V": 0.72, "kinetic_energy": "54% on Ag, 22% on In and 16% on S"}, {"frequency_cm-1": 283, "part_pm_per_V": 0.56, "kinetic_energy": "70% on S and 25% on Mg"}, {"frequency_cm-1": 170, "part_pm_per_V": 0.55, "kinetic_energy": "42% on S, 24% on Ag, 21% on Mg and 12% on In"}]}, "r_pm_per_V": {"r31": 2.22, "r62": -1.9, "r23": 1.24, "r53": 1.17, "r11": 0.95, "r21": -0.85, "r13": 0.81, "r42": 0.78, "r51": 0.26, "r33": 0.26}, "electrons_parts_pm_per_V": {"r31": 0.02, "r62": -1.5, "r23": -0.05, "r53": 0.02, "r11": -0.15, "r21": -1.49}, "ions_parts_pm_per_V": {"r31": 2.2, "r62": -0.4, "r23": 1.29, "r53": 1.16, "r11": 1.1, "r21": 0.64}, "refractive_indices_for_light_polarised": {"at θ = 60° from z and φ = 0° from x": 2.216, "along b": 2.233, "at θ = 30° from z and φ = 180° from x": 2.235}}, "structure": {"cell": {"a": 14.794, "b": 4.067, "c": 7.064, "beta": 117.36}, "sites": [["Ag", "2a", 0, 0, 0], ["Mg", "2a", 0.2298, 0, 0.5718], ["Mg", "2a", 0.7373, 0, 0.086], ["In", "2a", 0.4774, 0, 0.513], ["S", "2a", 0.1899, 0, 0.1998], ["S", "2a", 0.4143, 0, 0.7735], ["S", "2a", 0.6698, 0, 0.6888], ["S", "2a", 0.9283, 0, 0.2777]], "relaxed_in": "r²SCAN", "starting_structure": "a calculated one, made by putting other elements into a structure from the Materials Project or the Crystallography Open Database and relaxing it with the learned potential PET-OMat"}, "ground_state": {"method": "r²SCAN", "program": "dft", "energy_above_hull_meV_per_atom": 37, "magnetic_order": "none"}, "notes_on_the_results": {"notes": ["The electrons' response keeps r²SCAN's own gap, which is about 1.1 eV on its k-mesh, though a mesh can miss the band edges. The cell is clamped, as above its acoustic resonances, so the part that a piezoelectric strain adds is left out.", "The product n³r is largest for about the same light and field as r.", "The ratio of n³r to the clamped permittivity along the field is largest for about the same light and field as r."]}, "run_times": {"this_property": ["r²SCAN DFPT Raman tensors and χ⁽²⁾ with their ground state (8 atoms, 48 k-points, 972-point k-mesh for the density and further k-points of its own for the field's response): 6.5 min on 16 vCPUs (AMD EPYC).", "r²SCAN DFPT Γ-point phonons, permittivity and Born charges with their ground state (8 atoms, 135 k-points, 525-point k-mesh for the density and further k-points of its own for the field's response): 87 s on 16 vCPUs (AMD EPYC).", "Together these used 2.1 vCPU-hours."]}}